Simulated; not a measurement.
{"formula": "ZnTiSb2O6", "space_group": "Pm", "property": "Mössbauer parameters", "of": {"nucleus": "121Sb"}, "method": {"name": "r²SCAN", "program": "dft", "known_error": "In our tests its isomer shifts missed 16 measured ones by 0.5 mm/s on average, and its quadrupole couplings missed 83 measured ones of various elements, three of them Sb's, by 10% in the median."}, "notes": ["The parameters are for atoms at rest. Velocities are for the γ ray of 37.13 keV. The coupling is eQVzz, for the ground level's tabulated quadrupole moment Q of −543 mb (Stone, IAEA, INDC(NDS)-0833, 2021). A site's number counts its element's sites in the structure's order.", "The isomer shift is against InSb, from the density at the nucleus by a straight line that is fitted to the measured shifts of 16 sites. In our tests that line put InSb itself at +0.47 mm/s, and not at zero. How well it ranks similar crystals hasn't been tested.", "Spin–orbit coupling is left out, which can move the gradients at and beside Sb. In our tests it moved some heavy elements' by next to nothing, and Bi's in Bi₂Se₃ by over half.", "The remaining notes are on the crystal's structure and ground state.", "The gap in r²SCAN is typically 20 to 30% too narrow, by our tests."], "values": {"sites": {"Sb1": {"isomer_shift_mm_per_s": -4.29, "quadrupole_coupling_mm_per_s": 16.85, "Vzz_1e21_V_per_m2": -38.4, "asymmetry": 0.37, "Vzz_axis": "at 44° to its shortest bond (to O)"}, "Sb2": {"isomer_shift_mm_per_s": -5.41, "quadrupole_coupling_mm_per_s": 18.14, "Vzz_1e21_V_per_m2": -41.4, "asymmetry": 0.26, "Vzz_axis": "at 39° to its shortest bond (to O)"}}, "mean_isomer_shift_mm_per_s": -4.85}, "structure": {"cell": {"a": 4.679, "b": 5.447, "c": 5.498, "beta": 94.56}, "sites": [["Zn", "1a", 0, 0, 0], ["Ti", "1b", 0.0207, 0.5, 0.4679], ["Sb", "1a", 0.4331, 0, 0.6009], ["Sb", "1b", 0.4233, 0.5, 0.0648], ["O", "1a", 0.5918, 0, 0.9419], ["O", "1b", 0.6389, 0.5, 0.4183], ["O", "2c", 0.1377, 0.2478, 0.6974], ["O", "2c", 0.147, 0.2734, 0.2149]], "relaxed_in": "r²SCAN", "starting_structure": "a calculated one from the Alexandria database"}, "ground_state": {"method": "r²SCAN", "program": "dft", "energy_above_hull_meV_per_atom": 81, "magnetic_order": "none"}, "notes_on_the_results": {"notes": ["By Löwdin's projections, Sb1's valence shell holds 1.72 s and 1.87 p electrons, of which the p orbital along the axis of Vzz holds 0.82 electrons, and the two across it 0.53 each on average; Sb2's valence shell holds 1.74 s and 1.83 p electrons, of which the p orbital along the axis of Vzz holds 0.80 electrons, and the two across it 0.52 each on average. These counts move charge from anions to cations, so they compare only between sites with like neighbours, and to about 0.03 electron. In our tests such counts followed large changes of a gradient, but not always those of about 10%. In a few test crystals an s electron was worth about −19 mm/s of shift, and a p electron +1."]}, "run_times": {"this_property": ["r²SCAN single point with electric field gradients (10 atoms, 280 k-points): 30 s on 4 vCPUs (AMD EPYC).", "r²SCAN single point (10 atoms, 280 k-points): 38 s on 4 vCPUs (AMD EPYC).", "Together these used 4.5 vCPU-minutes."]}}